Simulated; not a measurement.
{"formula": "Ca3Mg2Ga4", "space_group": "C2/m", "property": "optical response and colour of a metal", "method": {"name": "r²SCAN", "program": "dft", "known_error": "In our tests on 21 metals, its reflectance near 633 nm missed the measured one by 4 percentage points in the median, but by 19 to 28 in copper, TiN and AuAl₂, and in an earlier test by 38 in VN."}, "notes": ["The spectrum is that of independent particles, without local fields or spin–orbit coupling. The free electrons' damping isn't calculated, but taken as 0.1 eV. The transitions between bands are smeared by 0.1 eV, and their lifetimes, which would smooth peaks and dips, are left out.", "A reflectance is a flat surface's at normal incidence, and the colour is that of its mirror reflection in daylight. They and ε are means over polarisations. The film is free-standing and has that mean ε, and the sunlight is AM1.5G. The sphere is far smaller than the wavelength, and a value for a range is a mean over photon energy.", "The lowest plasmon is taken as the first energy at which ε₁ rises through zero with an ε₂ under 2, or under 5 if that zero is sharp. The strongest peak of energy loss can lie far higher. Over 8 eV ε₁ often grazes zero, so the plasmon can be many eV wide, and another zero could have counted. Its energy hasn't been tested against measurement."], "values": {"unscreened_plasma_energy_of_free_electrons_eV": 3.51, "least_unscreened_plasma_energy_over_polarisations_eV": 2.92, "polarisation_of_plasmon_and_onset": "in the direction in which the crystal conducts best", "lowest_plasmon_eV": 12.06, "interband_onset_eV": null, "reflectance_percent": {"450 nm": 56, "550 nm": 58, "633 nm": 57, "650 nm": 56}, "permittivity_at_633_nm": {"ε1": -1.8, "ε2": 21}, "interband_ε2": {"0.5 eV": 49, "0.75 eV": 34, "1 eV": 30, "1.25 eV": 26, "1.5 eV": 22, "2 eV": 21, "3 eV": 9.5, "5 eV": 4.5}, "plasmonic_quality_−ε1/ε2_at_633_nm": 0.09, "colour_CIELAB": {"L*": 81, "a*": -2, "b*": 2, "C*": 2}, "sunlight_absorbed_by_an_opaque_piece_percent": 41, "daylight_through_a_10_nm_film_percent": 24, "width_of_hyperbolic_range_eV": 0.0, "absorption_of_a_small_sphere_in_water_um2_per_um3": {"400 to 700 nm": 20, "700 to 1350 nm": 5.9}, "mean_interband_ε2_from_800_to_2500_nm": 30}, "structure": {"cell": {"a": 11.595, "b": 4.465, "c": 8.865, "beta": 109.56}, "sites": [["Ca", "2a", 0, 0, 0], ["Ca", "4i", 0.3758, 0, 0.3057], ["Mg", "4i", 0.3236, 0, 0.6557], ["Ga", "4i", 0.075, 0, 0.4196], ["Ga", "4i", 0.2684, 0, 0.9366]], "relaxed_in": "r²SCAN", "starting_structure": "a calculated one from the Alexandria database"}, "ground_state": {"method": "r²SCAN", "program": "dft", "energy_above_hull_meV_per_atom": 40, "magnetic_order": "none"}, "notes_on_the_results": {"notes": ["The free electrons' plasma energy is 3.51 eV (3.9 at 12° from a, 3.7 along b and 2.9 at 32° from c). The plasmon is given for light polarised in the direction in which the crystal conducts best. That polarisation's ε₁ first rises through zero at 1.72 eV, but with an ε₂ of 21 that is too damped to count as a plasmon. The lowest zero that is sharp, or has little loss, is the plasmon at 12.06 eV.", "For light polarised in the direction in which the crystal conducts best, the ε₂ of the transitions between bands is already over 1 at 0.3 eV, the lowest energy that is looked at, so no onset is given. A clear window, in which it stays under 1 just above the plasmon, is looked for only where the plasmon lies under 5 eV.", "At 633 nm, by axis, ε is −4.7 + 15i at 35° from a, −3.7 + 18i along b and 2.9 + 30i at 15° from c. Depending on the polarisation, the reflectance runs from 55 to 59%, a contrast of 4 points.", "The absorption of a small sphere of it in water has no strong, clear peak between 0.5 and 5 eV, but rises to 113 μm² per μm³ by 5 eV. The sphere's plasmon needs ε₁ near −3.5 and a small ε₂.", "From 1.21 eV to 2.00 eV, ε₁ is negative for one polarisation and positive for another, and that is the widest of several such stretches. But to count as hyperbolic it has to be larger in size than ε₂ in both, and no such range is 0.05 eV wide. Within that stretch it comes nearest at 1.80 eV, where ε is −4.9 + 15i at 37° from a and 6.3 + 23i at 18° from c."]}, "run_times": {"this_property": ["r²SCAN single point with independent-particle optics (9 atoms, 288 k-points, 128 bands, k·p interpolation between the k-points): 2.0 min on 4 vCPUs (AMD EPYC)."]}}